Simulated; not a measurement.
{"formula": "MgNiPdF6", "space_group": "P4_2nm", "property": "orbital make-up of the electronic states", "method": {"name": "r²SCAN+U (U = 2.4 eV on Ni), with Löwdin's projections of the states", "program": "our DFT code", "known_error": "In our tests on eleven compounds of Cr to Ni, VASP's U, which acts on other orbitals than our DFT code's, gave the d states 1 to 9 points more of the valence edge, in one made the lowest empty state another band's, and moved the d states' centre up by up to 0.4 eV and the anion's p down by up to 0.6 in the five where those were compared, while another choice of orbitals often changes a share by 10 to 60% of itself."}, "notes": ["Our DFT code projects the states on free atoms' orbitals, made orthogonal by Löwdin's method, and our own script averages over energy, so counts and shares are approximate.", "A shell's centre is the mean energy of the middle 80% of its filled states, over all its element's atoms, and its marks are the means around their 10% and 90% points. Its count includes its share of the bonds, so a formally empty shell has one too.", "What a shell has below the lowest energy that is counted, as in the 2s bands of N, O and F, is left out, so its count can be short.", "Energies are from the valence-band top, and states are counted down to −12 eV. A shell may have gaps between its marks, so its centre is a mean and needn't be a level. Weight in a distant band can pull a mark far out, and the centre too.", "The U lowers the filled states of the shell that it acts on and raises the empty ones, so these figures depend on its size.", "The shares of the highest filled and the lowest empty state are means over any states that are degenerate with them. Those within 0.3 eV can differ, since a flatter band nearby can outweigh that state.", "The rest of the states lies in shells that aren't named, such as most elements' outer s, or in no orbital, as between the atoms. Most metals' empty p shells aren't projected on, so their neighbours' counts and shares take in part of that weight.", "The remaining notes are on the crystal's structure and ground state.", "r²SCAN+U can choose the wrong magnetic order, or give one to a crystal that really has none."], "caution": "The crystal's structure or ground state is in some doubt; see the notes after the results.", "structure": {"cell": {"a": 4.777, "c": 9.474}, "sites": [["Mg", "2a", 0, 0, 0], ["Ni", "2a", 0, 0, 0.3347], ["Pd", "2a", 0, 0, 0.6672], ["F", "4c", 0.1824, 0.1824, 0.1665], ["F", "4c", 0.2031, 0.2031, 0.8461], ["F", "4c", 0.2052, 0.2052, 0.4895]], "relaxed_in": "r²SCAN+U (U = 2.4 eV on Ni)", "starting_structure": "a calculated one from the Alexandria database"}, "values": {"filled_shells": {"Ni 3d": {"electrons_per_atom": 8.1, "centre_eV": -2.55, "lower_mark_eV": -5.7, "upper_mark_eV": -1.3}, "Pd 4d": {"electrons_per_atom": 8.3, "centre_eV": -1.64, "lower_mark_eV": -5.2, "upper_mark_eV": -0.4}, "F 2p": {"electrons_per_atom": 5.7, "centre_eV": -4.04, "lower_mark_eV": -5.8, "upper_mark_eV": -2.0}}, "shares_within_0.3_eV_of_the_valence_band_top_percent": {"Pd 4d": 53, "F 2p": 39, "Ni 3d": 5, "the rest": 3}, "shares_within_0.3_eV_of_the_conduction_band_bottom_percent": {"Pd 4d": 77, "F 2p": 19, "the rest": 4}, "shares_of_the_highest_filled_state_percent": {"Pd 4d": 53, "F 2p": 42, "Ni 3d": 2, "the rest": 3}, "shares_of_the_lowest_empty_state_percent": {"Pd 4d": 78, "F 2p": 15, "Ni 3d": 1, "the rest": 6}}, "ground_state": {"method": "r²SCAN+U", "program": "our DFT code", "energy_above_hull_meV_per_atom": 20, "magnetic_order": "antiferromagnetic"}, "notes_on_the_results": {"notes": ["The remaining notes are on the crystal's structure and ground state.", "The crystal has moments on Pd, which has no U, and in our tests on such compounds the gap in r²SCAN+U was typically a third of HSE06's."]}, "run_times": {"this_property": ["Our DFT code, r²SCAN+U single point with density of states (18 atoms, 108 k-points, 864-point k-mesh for the density of states, spin-polarised): 95 s on 16 vCPUs (AMD EPYC)."]}}